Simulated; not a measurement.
{"formula": "Sc4PI5", "space_group": "C2/m", "property": "relaxed structure and formation energy", "method": {"name": "r²SCAN+rVV10", "program": "our DFT code"}, "notes": ["A learned potential took the relaxation's first steps, and DFT finished it. No distortion of lower symmetry was looked for, except any that an order of spins or orbitals brings, so the crystal may be unstable against one.", "The values with spin–orbit coupling rest on a further run, with no atom moved. All the others leave it out. In our tests on six compounds, our DFT code and VASP differed by 0.01 eV per atom on average in the coupling's effect on the formation energy.", "The hull is built from a list of measured and predicted phases of these elements, in the same method. Most of those were relaxed by a learned potential and then loosely by DFT, which in a few left the potential's cell as it was.", "In our tests the cohesive energies of 22 transition metals missed by 0.4 eV per atom on average, and a compound carries its elements' errors in proportion.", "The states at the Fermi level are averaged over about 0.1 eV.", "A label such as Sc1 counts that element's sites, in the structure's order.", "Our list of phases has no other structure of this formula, so none was compared."], "structure": {"cell": {"a": 18.134, "b": 3.955, "c": 8.197, "beta": 102.93}, "sites": [["Sc", "4i", 0.1391, 0, 0.0706], ["Sc", "4i", 0.5005, 0, 0.1997], ["P", "2a", 0, 0, 0], ["I", "2c", 0, 0, 0.5], ["I", "4i", 0.331, 0, 0.1711], ["I", "4i", 0.3343, 0, 0.6631]], "relaxed_in": "r²SCAN+rVV10", "before_relaxation": {"source": "a calculated one from the Alexandria database", "space_group": "C2/m", "cell": {"a": 18.63, "b": 3.967, "c": 8.304, "beta": 102.53}, "sites": [["Sc", "4i", 0.1354, 0, 0.068], ["Sc", "4i", 0.5, 0, 0.1985], ["P", "2a", 0, 0, 0], ["I", "2c", 0, 0, 0.5], ["I", "4i", 0.3334, 0, 0.1687], ["I", "4i", 0.3376, 0, 0.6686]]}}, "values": {"formation_energy_eV_per_atom": -1.394, "energy_above_hull_meV_per_atom": 7, "cohesive_energy_eV_per_atom": 4.16, "band_gap_eV": 0.0, "states_at_fermi_level_per_eV_per_atom": 0.33, "unenhanced_sommerfeld_coefficient_mJ_per_K2_per_mol_of_atoms": 0.79, "density_g_per_cm3": 4.9, "volume_Å3_per_atom": 28.65, "magnetic_order": "none", "formation_energy_with_spin_orbit_eV_per_atom": -1.38, "band_gap_with_spin_orbit_eV": 0.0, "states_at_fermi_level_with_spin_orbit_per_eV_per_atom": 0.33, "dimensions_of_bonding": 3, "is_polar": false, "nearest_neighbours_Å": {"Sc–P": 2.46, "Sc–I": 2.9}, "neighbours": {"Sc1": "1 P at 2.46 Å, 5 I (2 at 2.90, 2 at 2.93 and 1 at 3.39 Å) and 4 Sc (2 at 3.54 and 2 at 3.57 Å) [ScPI₅ octahedron, uneven bonds, angles 80 to 100°]", "Sc2": "2 P at 2.57 Å (101° apart), 4 I (1 at 2.96, 1 at 3.03 and 2 at 3.16 Å) and 5 Sc (1 at 3.27, 2 at 3.54 and 2 at 3.57 Å) [ScP₂I₄ octahedron, angles 78 to 101°]", "P": "6 Sc (2 at 2.46 and 4 at 2.57 Å)", "I1": "4 Sc at 3.16 Å", "I2": "4 Sc (2 at 2.93, 1 at 3.03 and 1 at 3.39 Å)", "I3": "3 Sc (2 at 2.90 and 1 at 2.96 Å)"}, "lowest_mixture_of_other_formulas": [{"formula": "Sc7PI12", "space_group": "R-3", "share_of_atoms": 0.6, "formation_energy_eV_per_atom": -1.408, "structure_is_from": "Alexandria"}, {"formula": "Sc2PI2", "space_group": "P-3m1", "share_of_atoms": 0.35, "formation_energy_eV_per_atom": -1.587, "structure_is_from": "OQMD"}, {"formula": "Sc", "share_of_atoms": 0.05}], "energy_above_that_mixture_meV_per_atom": 7}, "notes_on_the_results": {"notes": ["Through its 1 P and 5 I, Sc1 shares edges with 8 Sc, and corners with 2 Sc (Sc–P/I–Sc 171 to 180°). Through its 2 P and 4 I, Sc2 shares edges with 8 Sc, and corners with 5 Sc (Sc–P/I–Sc 171 to 180°).", "The strongest bonds, judged by their lengths, form a three-dimensional network, which would be layers without the Sc–I bonds of 3.39 Å or more.", "The formation energy is relative to hcp Sc (ferromagnetic in r²SCAN+rVV10, unlike the real metal; the moments lower that metal by about 40 meV per Sc atom), black P (measured enthalpies usually start from red P or else from white P, which lies higher) and solid I₂.", "The relaxed crystal is itself among the listed phases, one from Alexandria.", "No lower state came from starting with parallel or opposed spins. The first, coarse run had moments, which died in the relaxation."], "on_the_method": {"known_error": "On compounds with a large volume per atom in our tests, it missed measured formation enthalpies by 0.06 eV per atom and volumes by 1.7% on average. Its competing phases and elements may have used any of our builds. Put on one zero, their energies agreed within 0.13 meV per atom in nine of ten, but about one magnetic run in fifty ended in another state."}}, "run_times": {"relaxation_and_ground_state": ["The learned potential PET-MAD, first guess at the structure, which DFT may not use (10 atoms): 14 s on 4 vCPUs (Intel Xeon).", "Our DFT code, r²SCAN+rVV10 single point, 3 runs (10 atoms): from 5 s (80 k-points, light settings) to 31 s (36 k-points, spin-polarised) on 4 vCPUs, summing to 41 s.", "Our DFT code, r²SCAN+rVV10 single point, 9 runs: from 7 s to 42 s (both of those: 10 atoms, 80 k-points, spin-polarised, light settings) on 16 vCPUs (Intel Xeon), summing to 2.5 min.", "Our DFT code, r²SCAN+rVV10 relaxation, 2 runs (10 atoms, 144 k-points, spin-polarised, 6 steps): 23 to 31 s each on 16 vCPUs (Intel Xeon).", "Our DFT code, r²SCAN+rVV10 single point with band energies (10 atoms, 160 k-points, bands at 225 k-points): 17 s on 16 vCPUs (Intel Xeon).", "Our DFT code, r²SCAN+rVV10 single point with density of states (10 atoms, 80 k-points, 640-point k-mesh for the density of states): 19 s on 16 vCPUs (AMD EPYC).", "Our DFT code, r²SCAN+rVV10+SOC single point with density of states (10 atoms, 80 k-points, 640-point k-mesh for the density of states): 64 s on 16 vCPUs (Intel Xeon).", "Together these used 85 vCPU-minutes."]}}